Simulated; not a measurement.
{"material": "amorphous SiO₂/largely crystalline HfO₂ with an oxide layer of 75% Sr and 25% Sc", "family": "dipole layers between amorphous silica and largely crystalline hafnia", "design": {"dopant": "Sc", "codopant": "Sr", "share": 75}, "added_cations_1e14_per_cm2": {"Sc": 1.81, "Sr": 5.44}, "method": "Learned potentials made this structure. NEP89 quenched the two films, and PET-MAD relaxed them, and then, with every mass set to 25 u, melted the middle of the stack at 5000 K, held it at 3200 K for 4.5 ps, cooled it to 1400 K in 9 ps and then to 100 K, and relaxed it. r²SCAN at 500 eV (PAW, Γ point, dipole correction) then relaxed it for up to 12 steps, towards 0.12 eV/Å. Atoms tagged 0 stayed where the potentials put them, and those tagged 2 moved as one body. The undoped stacks' and crystalline oxides' values were calculated beforehand in the DFT code, with the same PAW files. A threshold shift is the vacuum step of a blank, which is the same stack with a layer of HfO₂, less this stack's.", "check_against_measurements": "This method missed its check: for six elements, differences between mean shifts were 0.32 V off, where 0.25 was allowed and predicting no change gives 0.44. That supports a large change's direction, and not its size. The other quantities are unchecked. Measured with Sc alone, in other stacks: −0.05 V for a whole film of its oxide, with fixed charge taken out (Adachi et al., ECS Transactions 11(4), 157, 2007). Measured with Sr alone, in other stacks: the most negative of five caps of unknown dose (Kirsch et al., Applied Physics Letters, 2008), whose shifts were 0.25 to 0.6 V in size (Sivasubramani et al., VLSI Symposium 2007).", "limits": "There is no silicon channel, gate metal or fixed charge, and the layer was put at the interface by hand. The potentials have no explicit long-range electrostatics. PET-MAD's energies favour large dipoles more than r²SCAN's do, so it probably exaggerates differences between layers. The slab's free faces can set its gap. The melt's height is fixed by an assumed volume for each oxide, which the added thickness mostly repeats.", "note": "This is one small glass. Its step scatters from glass to glass by 0.6 to 1.2 V, depending on the layer, so only the mean of many is a prediction. A state's shares are as the DFT code divides it among the atoms, and another division would give other shares.", "zero_of_the_shifts": "The blank only adds HfO₂ to HfO₂, which should shift nothing, yet its vacuum step lies 0.26 ± 0.05 V from that of the stack with no layer, for an unknown cause. So the zero of these shifts is unsure by about that much, and those from the blank were mostly more negative than the measured ones.", "threshold_shift_of_all_cells_V": {"mean": -0.955, "standard_error": 0.077, "cells": 127, "mean_from_the_stack_with_no_layer": -0.691}, "r2SCAN": {"vacuum_step_hafnia_less_silica_eV": -1.556, "slab_gap_eV": 3.955, "highest_filled_state_shares": {"O": 0.94, "Si": 0.02, "Hf": 0.01, "Sr": 0.02, "Sc": 0.0}, "lowest_empty_state_shares": {"O": 0.4, "Si": 0.0, "Hf": 0.6, "Sr": 0.0, "Sc": 0.0}, "threshold_shift_V": 0.454, "largest_force_left_eV_per_angstrom": 0.099, "dopants": {"Sc": {"effective_coordination_number": 4.84, "oxygen_bond_angstrom": 2.07, "share_of_its_oxygens_on_Si": 0.3, "share_of_its_oxygens_on_Hf": 0.7}, "Sr": {"effective_coordination_number": 5.34, "oxygen_bond_angstrom": 2.527, "share_of_its_oxygens_on_Si": 0.48, "share_of_its_oxygens_on_Hf": 0.48}}, "Si_O_Si_bridges": 45, "oxygens_on_one_Si": 7, "O_O_bonds": 0}, "structure_from_the_learned_potentials": {"cell_angstrom": [10.5, 10.5, 29.0], "elements": "O Si O Si O O Si Si O Si O Si O O O O Si O O O O Si Si O O O Si O O O O O Si O O O O Si O O O O Si O O Si Si Si O O O Si O O Si O O O O O O Si Si O O O O O Si Si Si Si O O O O O Hf O Hf O Hf O O O O Hf O O O Hf O O O Hf Hf O O O O O Hf O O O Hf O O O O O Hf Hf Hf Hf Hf Hf O O Hf O O O O Hf Hf O Hf O O Hf O Hf O O O O Hf Hf Hf O O O O O Sr O Sc O Sr O Sr Sr O O Sc O O O Sr Sr", "tags": "11000111100000111010100001100110101010001001010000001100100111111111110012121112111122121221121111122122122212211212212221221212222211112212121111111111111111111", "positions_angstrom": [[6.19, 3.706, 12.081], [6.85, 2.43, 11.257], [5.775, 4.204, 5.607], [0.482, 7.724, 6.25], [7.397, 4.171, 7.617], [2.361, 3.58, 9.959], [5.56, 10.394, 10.904], [2.262, 0.574, 14.784], [7.48, 7.554, 13.059], [7.151, 4.893, 6.17], [1.87, 5.605, 8.486], [2.647, 4.184, 8.496], [4.549, 8.046, 6.508], [10.038, 4.964, 7.482], [5.58, 1.442, 11.352], [6.201, 6.536, 11.077], [5.035, 6.46, 9.966], [0.224, 9.252, 5.706], [7.98, 7.983, 10.184], [6.677, 8.81, 7.621], [5.987, 9.534, 12.153], [1.114, 0.074, 6.159], [10.056, 5.0, 5.851], [2.691, 8.866, 8.412], [0.391, 0.531, 7.527], [0.896, 4.776, 12.027], [1.884, 3.514, 11.481], [0.072, 7.45, 7.826], [1.223, 1.496, 5.378], [10.234, 5.933, 9.971], [8.2, 1.737, 11.915], [8.544, 4.627, 5.346], [3.034, 8.942, 9.999], [0.797, 4.043, 5.37], [3.818, 0.944, 14.997], [3.434, 2.932, 5.662], [6.661, 10.217, 9.702], [5.918, 7.465, 7.14], [4.088, 4.281, 7.761], [10.306, 6.548, 5.368], [4.763, 5.428, 13.318], [8.363, 1.619, 7.712], [0.286, 5.98, 8.507], [0.973, 2.225, 11.758], [2.669, 10.062, 6.212], [7.669, 7.05, 11.543], [9.507, 0.617, 8.334], [7.537, 9.067, 8.967], [5.611, 6.534, 8.432], [2.092, 7.518, 6.199], [8.942, 9.605, 8.439], [4.738, 3.371, 6.564], [7.016, 2.773, 9.696], [9.882, 1.215, 9.762], [7.131, 2.637, 8.102], [1.788, 3.089, 7.624], [9.518, 3.456, 10.877], [5.706, 2.26, 7.335], [6.842, 6.506, 6.202], [8.713, 5.782, 11.873], [4.069, 10.137, 10.298], [9.877, 1.787, 11.272], [4.733, 4.504, 12.008], [4.437, 5.031, 10.471], [3.334, 3.565, 12.276], [3.888, 7.563, 10.332], [1.435, 1.962, 14.872], [1.728, 9.142, 10.964], [0.947, 9.733, 12.323], [9.94, 4.95, 11.203], [1.808, 2.898, 5.986], [3.081, 8.616, 6.846], [2.016, 0.026, 19.96], [2.018, 9.001, 23.65], [8.955, 5.422, 19.916], [5.519, 8.998, 23.646], [7.226, 5.446, 17.929], [0.263, 6.736, 19.376], [5.892, 9.479, 15.52], [3.77, 2.601, 23.212], [5.547, 5.445, 19.988], [3.662, 1.24, 19.488], [3.439, 7.935, 17.44], [2.385, 4.366, 16.378], [3.772, 4.071, 21.821], [7.271, 4.069, 21.83], [5.535, 4.29, 18.055], [2.027, 6.558, 23.594], [9.088, 7.914, 19.406], [0.268, 4.074, 21.833], [7.268, 2.596, 23.216], [0.206, 10.437, 17.985], [7.57, 0.119, 17.809], [9.018, 6.557, 23.601], [3.792, 6.908, 19.557], [0.208, 1.161, 19.54], [6.903, 2.888, 18.489], [5.132, 6.795, 15.777], [2.063, 5.407, 19.987], [2.022, 3.749, 23.642], [7.273, 1.344, 21.63], [5.517, 8.325, 16.984], [3.777, 6.599, 21.635], [0.261, 1.348, 21.635], [9.247, 9.018, 15.669], [5.522, 5.188, 22.118], [0.266, 9.319, 21.836], [7.272, 6.597, 21.639], [5.534, 3.762, 16.152], [3.767, 9.319, 21.829], [9.017, 3.748, 23.65], [8.849, 4.183, 18.085], [2.195, 4.16, 18.358], [3.77, 7.85, 23.222], [1.997, 9.344, 17.996], [0.268, 7.852, 23.229], [9.019, 5.189, 22.125], [3.807, 5.525, 18.08], [5.52, 1.305, 23.582], [7.269, 7.849, 23.226], [3.768, 1.344, 21.63], [9.016, 0.086, 20.077], [7.271, 9.316, 21.831], [5.52, 6.555, 23.595], [9.019, 9.148, 17.61], [0.267, 2.601, 23.22], [5.544, 0.55, 19.939], [5.52, 10.433, 22.113], [0.271, 6.6, 21.644], [9.017, 9.0, 23.654], [2.017, 10.436, 22.118], [5.516, 3.747, 23.642], [7.292, 6.837, 19.436], [0.286, 5.023, 18.123], [9.295, 2.466, 19.042], [7.394, 7.872, 17.54], [2.017, 1.309, 23.586], [9.017, 10.436, 22.119], [7.431, 1.217, 19.455], [2.022, 5.19, 22.12], [2.125, 10.352, 13.279], [9.015, 1.306, 23.593], [1.732, 2.427, 19.166], [5.482, 7.941, 19.224], [0.207, 8.592, 13.203], [5.615, 1.149, 16.499], [1.661, 6.651, 15.028], [0.572, 8.306, 15.16], [2.004, 7.93, 19.585], [0.455, 4.207, 14.956], [0.438, 7.878, 17.541], [3.676, 3.248, 14.672], [6.969, 5.348, 14.899], [4.081, 2.961, 18.575], [10.172, 0.247, 12.053], [3.166, 6.299, 16.183], [1.807, 9.815, 15.824], [8.896, 4.144, 16.13], [3.699, 0.058, 17.909], [4.931, 8.015, 13.498], [8.226, 9.779, 13.461]]}, "structure_after_r2SCAN": {"cell_angstrom": [10.5, 10.5, 29.0], "elements": "O Si O Si O O Si Si O Si O Si O O O O Si O O O O Si Si O O O Si O O O O O Si O O O O Si O O O O Si O O Si Si Si O O O Si O O Si O O O O O O Si Si O O O O O Si Si Si Si O O O O O Hf O Hf O Hf O O O O Hf O O O Hf O O O Hf Hf O O O O O Hf O O O Hf O O O O O Hf Hf Hf Hf Hf Hf O O Hf O O O O Hf Hf O Hf O O Hf O Hf O O O O Hf Hf Hf O O O O O Sr O Sc O Sr O Sr Sr O O Sc O O O Sr Sr", "tags": "11000111100000111010100001100110101010001001010000001100100111111111110012121112111122121221121111122122122212211212212221221212222211112212121111111111111111111", "positions_angstrom": [[6.066, 3.727, 12.086], [6.829, 2.472, 11.272], [5.775, 4.204, 5.607], [0.482, 7.724, 6.25], [7.397, 4.171, 7.617], [2.335, 3.512, 9.936], [5.62, 10.378, 10.9], [2.656, 0.065, 14.554], [7.545, 7.443, 12.985], [7.151, 4.893, 6.17], [1.87, 5.605, 8.486], [2.647, 4.184, 8.496], [4.549, 8.046, 6.508], [10.038, 4.964, 7.482], [5.622, 1.41, 11.455], [6.173, 6.452, 11.055], [5.006, 6.472, 9.946], [0.224, 9.252, 5.706], [7.937, 7.932, 10.126], [6.677, 8.81, 7.621], [6.151, 9.466, 12.059], [1.114, 0.074, 6.159], [10.056, 5.0, 5.851], [2.691, 8.866, 8.412], [0.391, 0.531, 7.527], [0.87, 4.818, 11.943], [1.833, 3.543, 11.44], [0.072, 7.45, 7.826], [1.223, 1.496, 5.378], [10.199, 5.99, 9.955], [8.232, 1.891, 11.935], [8.544, 4.627, 5.346], [3.054, 8.971, 9.973], [0.797, 4.043, 5.37], [4.268, 0.212, 14.534], [3.434, 2.932, 5.662], [6.679, 10.265, 9.66], [5.918, 7.465, 7.14], [4.088, 4.281, 7.761], [10.306, 6.548, 5.368], [4.644, 5.494, 13.327], [8.363, 1.619, 7.712], [0.286, 5.98, 8.507], [0.932, 2.28, 11.907], [2.669, 10.062, 6.212], [7.648, 6.984, 11.463], [9.507, 0.617, 8.334], [7.537, 9.067, 8.967], [5.611, 6.534, 8.432], [2.092, 7.518, 6.199], [8.942, 9.605, 8.439], [4.738, 3.371, 6.564], [6.965, 2.778, 9.702], [9.897, 1.158, 9.783], [7.131, 2.637, 8.102], [1.788, 3.089, 7.624], [9.628, 3.429, 10.69], [5.706, 2.26, 7.335], [6.842, 6.506, 6.202], [8.612, 5.629, 11.768], [4.099, 10.147, 10.343], [9.877, 1.781, 11.272], [4.634, 4.602, 12.002], [4.33, 5.074, 10.455], [3.253, 3.63, 12.275], [3.908, 7.603, 10.321], [1.98, 1.465, 14.921], [1.651, 9.152, 10.754], [0.945, 9.633, 12.166], [9.92, 4.926, 11.116], [1.808, 2.898, 5.986], [3.081, 8.616, 6.846], [2.587, -0.474, 19.412], [2.576, 8.467, 23.098], [9.502, 4.895, 19.368], [6.076, 8.465, 23.093], [7.767, 5.086, 17.352], [0.773, 6.177, 18.866], [6.451, 9.214, 15.278], [4.327, 2.068, 22.66], [6.092, 4.893, 19.428], [4.256, 0.717, 18.923], [3.86, 7.35, 17.039], [3.012, 3.854, 15.733], [4.329, 3.537, 21.269], [7.828, 3.536, 21.278], [6.076, 3.883, 17.48], [2.585, 6.024, 23.042], [9.616, 7.376, 19.012], [0.826, 3.54, 21.281], [7.826, 2.063, 22.664], [0.774, 9.996, 17.482], [8.181, -0.145, 17.269], [9.576, 6.023, 23.049], [4.226, 6.342, 19.004], [0.8, 0.739, 18.995], [7.506, 2.519, 17.92], [5.724, 6.592, 15.527], [2.612, 4.832, 19.415], [2.58, 3.216, 23.089], [7.83, 0.811, 21.078], [5.884, 8.112, 16.776], [4.335, 6.066, 21.083], [0.819, 0.814, 21.083], [9.629, 8.452, 15.457], [6.079, 4.655, 21.566], [0.824, 8.786, 21.284], [7.829, 6.064, 21.087], [6.063, 3.445, 15.554], [4.325, 8.786, 21.277], [9.574, 3.215, 23.097], [9.342, 3.729, 17.536], [2.738, 3.64, 17.702], [4.328, 7.317, 22.67], [2.492, 8.768, 17.596], [0.826, 7.319, 22.677], [9.576, 4.656, 21.573], [4.321, 4.972, 17.494], [6.078, 0.772, 23.03], [7.827, 7.316, 22.674], [4.325, 0.811, 21.078], [9.577, -0.41, 19.492], [7.829, 8.783, 21.279], [6.078, 6.022, 23.043], [9.515, 8.75, 17.379], [0.825, 2.068, 22.668], [6.146, 0.12, 19.376], [6.077, 9.899, 21.56], [0.828, 6.066, 21.092], [9.574, 8.467, 23.102], [2.575, 9.903, 21.566], [6.074, 3.214, 23.09], [7.764, 6.374, 18.953], [0.85, 4.485, 17.526], [9.879, 2.039, 18.552], [7.769, 7.669, 17.354], [2.575, 0.776, 23.034], [9.575, 9.903, 21.567], [8.039, 0.859, 18.934], [2.58, 4.656, 21.567], [2.249, 10.126, 13.014], [9.573, 0.773, 23.04], [2.385, 1.927, 18.635], [5.89, 7.43, 18.908], [0.293, 8.404, 12.975], [6.183, 0.854, 16.094], [2.083, 6.228, 14.681], [0.922, 7.794, 14.836], [2.475, 7.399, 19.199], [0.955, 3.709, 14.529], [0.912, 7.408, 17.162], [4.271, 2.525, 14.166], [7.468, 5.247, 14.508], [4.73, 2.342, 17.846], [10.198, 0.227, 12.06], [3.809, 5.729, 15.44], [2.303, 9.201, 15.447], [9.365, 3.733, 15.598], [4.387, -0.627, 17.447], [5.025, 8.206, 13.541], [8.441, 9.508, 13.587]]}, "run_times": ["melt and quench of 2 cells with the learned potential PET-MAD, 64 runs (161 atoms): 1,983 to 5,101 s each on 4 vCPUs (AMD EPYC, Intel Xeon).", "r²SCAN relaxation, 127 runs (161 atoms): 94 to 748 s each on 16 vCPUs (AMD EPYC, Intel Xeon).", "HSE06 single point, 4 runs (161 atoms): 388 to 964 s each on 16 vCPUs (AMD EPYC, Intel Xeon)."]}